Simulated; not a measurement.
{"series": "A free film of a compound in the phase polar orthorhombic (Pca2₁) with (001) faces, 6 layers of cations thick, in a 1×2 cell, at its crystal's own lattice, with 2 × (OH⁻ added on the polarisation's positive face and H⁺ added on its negative one) in the cell, doped with 1 × (2 Y for the host's cation and 1 O vacancy) in the cell", "what_changes": "the compound", "about": "These values are gathered from the members' own records, and the series may have further members that aren't given here. A pair of members is compared in the methods that have both. The methods disagree on it if two put it in opposite orders, each by more than any stated margin, and it's otherwise too close to tell if one is within that margin. Signs are counted likewise. A percentage is null where the mean size is within the margin. Agreement between methods doesn't show that they're right.", "quantities": [{"quantity": "the segregation energy from the middle to the top layer, in eV for each atom of the first-named dopant", "methods_and_checks": ["Single points, in VASP unless another code is named, on r²SCAN+rVV10 structures that the learned potential PET-MAD searched, at 0 K with static nuclei. One-shot HSE06 is HSE06's energy and levels on r²SCAN+rVV10's orbitals, without self-consistency. Each member is in the lowest form that was found to keep its phase and its dopants' depth, and their sites in those needn't be alike. r²SCAN+rVV10's segregation energies, against 4 estimated from annealed surfaces (Y in ZrO2 and Al2O3, Ca in MgO and Mg in Al2O3): 143% off on average (our mark is 50%), and 3 are too large in size; 4 of 4 have the right sign. This missed our marks. Their trends across dopants, and the solution energies, are unchecked. A search with twice the effort, from another seed, found a lower form, by over 0.05 eV a cell, in 3 of 35 of the dopants' depths that keep their phase. The largest gain was 1.05 eV a cell, or 70% of their mean solution energy."], "members": [{"member": "HfO2", "note": "Its record lists doubts. With the dopants in the middle, the bonds of a face's layer change by 0.49 Å, though the film passes our mark, so the values that count from it include that rearrangement. Its top is the polarisation's negative face.", "r²SCAN+rVV10": -0.425, "r²SCAN": -0.323, "PBEsol": -0.304, "LDA": -0.457, "one-shot HSE06": -0.268}, {"member": "ZrO2", "note": "Its record lists doubts. With the dopants in the middle, the bonds of a face's layer change by 0.49 Å, though the film passes our mark, so the values that count from it include that rearrangement. Its top is the polarisation's negative face.", "r²SCAN+rVV10": -0.264, "r²SCAN": -0.203, "PBEsol": -0.194, "LDA": -0.273, "one-shot HSE06": -0.185}, {"member": "Hf0.5Zr0.5O2", "note": "Its record lists doubts. With the dopants in the middle, the bonds of a face's layer change by 0.48 Å, though the film passes our mark, so the values that count from it include that rearrangement. Its top is the polarisation's negative face.", "r²SCAN+rVV10": -0.358, "r²SCAN": -0.287, "PBEsol": -0.275, "LDA": -0.356, "one-shot HSE06": -0.259}], "agreement": {"margin": 0.03, "all methods": {"on_each_member's_sign": {"agree": 3, "disagree": 0}, "on_each_pair's_order": {"agree": 2, "disagree": 0, "too_close_to_tell": 1}}, "r²SCAN against r²SCAN+rVV10": {"on_each_member's_sign": {"agree": 3, "disagree": 0}, "on_each_pair's_order": {"agree": 3, "disagree": 0}, "mean_difference": 0.078, "mean_absolute_difference_as_percent_of_the_mean_size": 22.3, "mean_absolute_difference_in_changes_between_members_as_percent_of_their_mean_size": 25.5}, "PBEsol against r²SCAN+rVV10": {"on_each_member's_sign": {"agree": 3, "disagree": 0}, "on_each_pair's_order": {"agree": 2, "disagree": 0, "too_close_to_tell": 1}, "mean_difference": 0.0913, "mean_absolute_difference_as_percent_of_the_mean_size": 26.2, "mean_absolute_difference_in_changes_between_members_as_percent_of_their_mean_size": 31.7}, "LDA against r²SCAN+rVV10": {"on_each_member's_sign": {"agree": 3, "disagree": 0}, "on_each_pair's_order": {"agree": 3, "disagree": 0}, "mean_difference": -0.013, "mean_absolute_difference_as_percent_of_the_mean_size": 4.1, "mean_absolute_difference_in_changes_between_members_as_percent_of_their_mean_size": 21.1}, "one-shot HSE06 against r²SCAN+rVV10": {"on_each_member's_sign": {"agree": 3, "disagree": 0}, "on_each_pair's_order": {"agree": 2, "disagree": 0, "too_close_to_tell": 1}, "mean_difference": 0.112, "mean_absolute_difference_as_percent_of_the_mean_size": 32.0, "mean_absolute_difference_in_changes_between_members_as_percent_of_their_mean_size": 48.4}}}, {"quantity": "the segregation energy from the middle to the bottom layer, in eV for each atom of the first-named dopant", "methods_and_checks": ["Single points, in VASP unless another code is named, on r²SCAN+rVV10 structures that the learned potential PET-MAD searched, at 0 K with static nuclei. One-shot HSE06 is HSE06's energy and levels on r²SCAN+rVV10's orbitals, without self-consistency. Each member is in the lowest form that was found to keep its phase and its dopants' depth, and their sites in those needn't be alike. r²SCAN+rVV10's segregation energies, against 4 estimated from annealed surfaces (Y in ZrO2 and Al2O3, Ca in MgO and Mg in Al2O3): 143% off on average (our mark is 50%), and 3 are too large in size; 4 of 4 have the right sign. This missed our marks. Their trends across dopants, and the solution energies, are unchecked. A search with twice the effort, from another seed, found a lower form, by over 0.05 eV a cell, in 3 of 35 of the dopants' depths that keep their phase. The largest gain was 1.05 eV a cell, or 70% of their mean solution energy."], "members": [{"member": "HfO2", "note": "Its record lists doubts. With the dopants in the middle, the bonds of a face's layer change by 0.49 Å, though the film passes our mark, so the values that count from it include that rearrangement. Its top is the polarisation's negative face.", "r²SCAN+rVV10": -0.228, "r²SCAN": -0.183, "PBEsol": -0.109, "LDA": -0.109, "one-shot HSE06": -0.122}, {"member": "ZrO2", "note": "Its record lists doubts. With the dopants in the middle, the bonds of a face's layer change by 0.49 Å, though the film passes our mark, so the values that count from it include that rearrangement. Its top is the polarisation's negative face.", "r²SCAN+rVV10": -0.174, "r²SCAN": -0.142, "PBEsol": -0.079, "LDA": -0.088, "one-shot HSE06": -0.1}, {"member": "Hf0.5Zr0.5O2", "note": "Its record lists doubts. With the dopants in the middle, the bonds of a face's layer change by 0.48 Å, though the film passes our mark, so the values that count from it include that rearrangement. Its top is the polarisation's negative face.", "r²SCAN+rVV10": -0.253, "r²SCAN": -0.21, "PBEsol": -0.149, "LDA": -0.159, "one-shot HSE06": -0.155}], "agreement": {"margin": 0.03, "all methods": {"on_each_member's_sign": {"agree": 3, "disagree": 0}, "on_each_pair's_order": {"agree": 1, "disagree": 0, "too_close_to_tell": 2}}, "r²SCAN against r²SCAN+rVV10": {"on_each_member's_sign": {"agree": 3, "disagree": 0}, "on_each_pair's_order": {"agree": 2, "disagree": 0, "too_close_to_tell": 1}, "mean_difference": 0.04, "mean_absolute_difference_as_percent_of_the_mean_size": 18.3, "mean_absolute_difference_in_changes_between_members_as_percent_of_their_mean_size": 16.5}, "PBEsol against r²SCAN+rVV10": {"on_each_member's_sign": {"agree": 3, "disagree": 0}, "on_each_pair's_order": {"agree": 1, "disagree": 0, "too_close_to_tell": 2}, "mean_difference": 0.106, "mean_absolute_difference_as_percent_of_the_mean_size": 48.5, "mean_absolute_difference_in_changes_between_members_as_percent_of_their_mean_size": 30.4}, "LDA against r²SCAN+rVV10": {"on_each_member's_sign": {"agree": 3, "disagree": 0}, "on_each_pair's_order": {"agree": 1, "disagree": 0, "too_close_to_tell": 2}, "mean_difference": 0.0997, "mean_absolute_difference_as_percent_of_the_mean_size": 45.6, "mean_absolute_difference_in_changes_between_members_as_percent_of_their_mean_size": 41.8}, "one-shot HSE06 against r²SCAN+rVV10": {"on_each_member's_sign": {"agree": 3, "disagree": 0}, "on_each_pair's_order": {"agree": 1, "disagree": 0, "too_close_to_tell": 2}, "mean_difference": 0.0927, "mean_absolute_difference_as_percent_of_the_mean_size": 42.4, "mean_absolute_difference_in_changes_between_members_as_percent_of_their_mean_size": 40.5}}}, {"quantity": "the solution energy in the middle, against the dopants' and the host's own compounds, in eV for each atom of the first-named dopant", "methods_and_checks": ["Single points, in VASP unless another code is named, on r²SCAN+rVV10 structures that the learned potential PET-MAD searched, at 0 K with static nuclei. One-shot HSE06 is HSE06's energy and levels on r²SCAN+rVV10's orbitals, without self-consistency. Each member is in the lowest form that was found to keep its phase and its dopants' depth, and their sites in those needn't be alike. r²SCAN+rVV10's segregation energies, against 4 estimated from annealed surfaces (Y in ZrO2 and Al2O3, Ca in MgO and Mg in Al2O3): 143% off on average (our mark is 50%), and 3 are too large in size; 4 of 4 have the right sign. This missed our marks. Their trends across dopants, and the solution energies, are unchecked. A search with twice the effort, from another seed, found a lower form, by over 0.05 eV a cell, in 3 of 35 of the dopants' depths that keep their phase. The largest gain was 1.05 eV a cell, or 70% of their mean solution energy."], "members": [{"member": "HfO2", "note": "Its record lists doubts. With the dopants in the middle, the bonds of a face's layer change by 0.49 Å, though the film passes our mark, so the values that count from it include that rearrangement. Its top is the polarisation's negative face.", "r²SCAN+rVV10": -0.085, "r²SCAN": -0.116, "PBEsol": -0.156, "LDA": -0.17, "one-shot HSE06": -0.157}, {"member": "ZrO2", "note": "Its record lists doubts. With the dopants in the middle, the bonds of a face's layer change by 0.49 Å, though the film passes our mark, so the values that count from it include that rearrangement. Its top is the polarisation's negative face.", "r²SCAN+rVV10": -0.048, "r²SCAN": -0.077, "PBEsol": -0.13, "LDA": -0.131, "one-shot HSE06": -0.131}, {"member": "Hf0.5Zr0.5O2", "note": "Its record lists doubts. With the dopants in the middle, the bonds of a face's layer change by 0.48 Å, though the film passes our mark, so the values that count from it include that rearrangement. Its top is the polarisation's negative face.", "r²SCAN+rVV10": -0.039, "r²SCAN": -0.066, "PBEsol": -0.112, "LDA": -0.121, "one-shot HSE06": -0.112}], "agreement": {"margin": 0.03, "all methods": {"on_each_member's_sign": {"agree": 3, "disagree": 0}, "on_each_pair's_order": {"agree": 1, "disagree": 0, "too_close_to_tell": 2}}, "r²SCAN against r²SCAN+rVV10": {"on_each_member's_sign": {"agree": 3, "disagree": 0}, "on_each_pair's_order": {"agree": 2, "disagree": 0, "too_close_to_tell": 1}, "mean_difference": -0.029, "mean_absolute_difference_as_percent_of_the_mean_size": 50.6, "mean_absolute_difference_in_changes_between_members_as_percent_of_their_mean_size": 8.7}, "PBEsol against r²SCAN+rVV10": {"on_each_member's_sign": {"agree": 3, "disagree": 0}, "on_each_pair's_order": {"agree": 1, "disagree": 0, "too_close_to_tell": 2}, "mean_difference": -0.0753, "mean_absolute_difference_as_percent_of_the_mean_size": 131.4, "mean_absolute_difference_in_changes_between_members_as_percent_of_their_mean_size": 23.9}, "LDA against r²SCAN+rVV10": {"on_each_member's_sign": {"agree": 3, "disagree": 0}, "on_each_pair's_order": {"agree": 2, "disagree": 0, "too_close_to_tell": 1}, "mean_difference": -0.0833, "mean_absolute_difference_as_percent_of_the_mean_size": 145.3, "mean_absolute_difference_in_changes_between_members_as_percent_of_their_mean_size": 6.5}, "one-shot HSE06 against r²SCAN+rVV10": {"on_each_member's_sign": {"agree": 3, "disagree": 0}, "on_each_pair's_order": {"agree": 1, "disagree": 0, "too_close_to_tell": 2}, "mean_difference": -0.076, "mean_absolute_difference_as_percent_of_the_mean_size": 132.6, "mean_absolute_difference_in_changes_between_members_as_percent_of_their_mean_size": 23.9}}}, {"quantity": "the solution energy in the top layer, against the dopants' and the host's own compounds, in eV for each atom of the first-named dopant", "methods_and_checks": ["Single points, in VASP unless another code is named, on r²SCAN+rVV10 structures that the learned potential PET-MAD searched, at 0 K with static nuclei. One-shot HSE06 is HSE06's energy and levels on r²SCAN+rVV10's orbitals, without self-consistency. Each member is in the lowest form that was found to keep its phase and its dopants' depth, and their sites in those needn't be alike. r²SCAN+rVV10's segregation energies, against 4 estimated from annealed surfaces (Y in ZrO2 and Al2O3, Ca in MgO and Mg in Al2O3): 143% off on average (our mark is 50%), and 3 are too large in size; 4 of 4 have the right sign. This missed our marks. Their trends across dopants, and the solution energies, are unchecked. A search with twice the effort, from another seed, found a lower form, by over 0.05 eV a cell, in 3 of 35 of the dopants' depths that keep their phase. The largest gain was 1.05 eV a cell, or 70% of their mean solution energy."], "members": [{"member": "HfO2", "note": "Its record lists doubts. With the dopants in the middle, the bonds of a face's layer change by 0.49 Å, though the film passes our mark, so the values that count from it include that rearrangement. Its top is the polarisation's negative face.", "r²SCAN+rVV10": -0.51, "r²SCAN": -0.439, "PBEsol": -0.46, "LDA": -0.627, "one-shot HSE06": -0.425}, {"member": "ZrO2", "note": "Its record lists doubts. With the dopants in the middle, the bonds of a face's layer change by 0.49 Å, though the film passes our mark, so the values that count from it include that rearrangement. Its top is the polarisation's negative face.", "r²SCAN+rVV10": -0.312, "r²SCAN": -0.28, "PBEsol": -0.324, "LDA": -0.404, "one-shot HSE06": -0.316}, {"member": "Hf0.5Zr0.5O2", "note": "Its record lists doubts. With the dopants in the middle, the bonds of a face's layer change by 0.48 Å, though the film passes our mark, so the values that count from it include that rearrangement. Its top is the polarisation's negative face.", "r²SCAN+rVV10": -0.396, "r²SCAN": -0.353, "PBEsol": -0.388, "LDA": -0.477, "one-shot HSE06": -0.371}], "agreement": {"margin": 0.03, "all methods": {"on_each_member's_sign": {"agree": 3, "disagree": 0}, "on_each_pair's_order": {"agree": 3, "disagree": 0}}, "r²SCAN against r²SCAN+rVV10": {"on_each_member's_sign": {"agree": 3, "disagree": 0}, "on_each_pair's_order": {"agree": 3, "disagree": 0}, "mean_difference": 0.0487, "mean_absolute_difference_as_percent_of_the_mean_size": 12.0, "mean_absolute_difference_in_changes_between_members_as_percent_of_their_mean_size": 19.7}, "PBEsol against r²SCAN+rVV10": {"on_each_member's_sign": {"agree": 3, "disagree": 0}, "on_each_pair's_order": {"agree": 3, "disagree": 0}, "mean_difference": 0.0153, "mean_absolute_difference_as_percent_of_the_mean_size": 5.7, "mean_absolute_difference_in_changes_between_members_as_percent_of_their_mean_size": 31.3}, "LDA against r²SCAN+rVV10": {"on_each_member's_sign": {"agree": 3, "disagree": 0}, "on_each_pair's_order": {"agree": 3, "disagree": 0}, "mean_difference": -0.0967, "mean_absolute_difference_as_percent_of_the_mean_size": 23.8, "mean_absolute_difference_in_changes_between_members_as_percent_of_their_mean_size": 18.2}, "one-shot HSE06 against r²SCAN+rVV10": {"on_each_member's_sign": {"agree": 3, "disagree": 0}, "on_each_pair's_order": {"agree": 3, "disagree": 0}, "mean_difference": 0.0353, "mean_absolute_difference_as_percent_of_the_mean_size": 9.4, "mean_absolute_difference_in_changes_between_members_as_percent_of_their_mean_size": 44.9}}}, {"quantity": "the change in the top's vacuum level over the bottom's, with the dopants in the top layer, in eV", "methods_and_checks": ["Single points, in VASP unless another code is named, on r²SCAN+rVV10 structures that the learned potential PET-MAD searched, at 0 K with static nuclei. One-shot HSE06 is HSE06's energy and levels on r²SCAN+rVV10's orbitals, without self-consistency. Each member is in the lowest form that was found to keep its phase and its dopants' depth, and their sites in those needn't be alike. It hasn't been checked against measurements. A search with twice the effort, from another seed, found a lower form, by over 0.05 eV a cell, in 3 of 35 of the dopants' depths that keep their phase. The largest gain was 1.05 eV a cell, or 70% of their mean solution energy. With hydrogen on the faces, the levels depend on which of several nearly tied arrangements is lowest. In 33 of our first 94 watered films with several forms, those within 0.1 eV of each other differed by over 0.5 eV in the vacuum's step, and by up to 1.9 eV, or 30% of an ionisation energy. A doped film often has several nearly tied forms, and which is lowest can change the vacuum's step by 1 eV, or as much as its whole size."], "members": [{"member": "HfO2", "note": "Its record lists doubts. With the dopants in the middle, the bonds of a face's layer change by 0.49 Å, though the film passes our mark, so the values that count from it include that rearrangement. Its top is the polarisation's negative face.", "r²SCAN+rVV10": 0.1, "r²SCAN": 0.09, "PBEsol": 0.12, "LDA": 0.14}, {"member": "ZrO2", "note": "Its record lists doubts. With the dopants in the middle, the bonds of a face's layer change by 0.49 Å, though the film passes our mark, so the values that count from it include that rearrangement. Its top is the polarisation's negative face.", "r²SCAN+rVV10": 0.8, "r²SCAN": 0.8, "PBEsol": 0.78, "LDA": 0.81}, {"member": "Hf0.5Zr0.5O2", "note": "Its record lists doubts. With the dopants in the middle, the bonds of a face's layer change by 0.48 Å, though the film passes our mark, so the values that count from it include that rearrangement. Its top is the polarisation's negative face.", "r²SCAN+rVV10": 0.77, "r²SCAN": 0.77, "PBEsol": 0.75, "LDA": 0.78}], "agreement": {"margin": 0.05, "all methods": {"on_each_member's_sign": {"agree": 3, "disagree": 0}, "on_each_pair's_order": {"agree": 2, "disagree": 0, "too_close_to_tell": 1}}, "r²SCAN against r²SCAN+rVV10": {"on_each_member's_sign": {"agree": 3, "disagree": 0}, "on_each_pair's_order": {"agree": 2, "disagree": 0, "too_close_to_tell": 1}, "mean_difference": -0.00333, "mean_absolute_difference_as_percent_of_the_mean_size": 0.6, "mean_absolute_difference_in_changes_between_members_as_percent_of_their_mean_size": 1.4}, "PBEsol against r²SCAN+rVV10": {"on_each_member's_sign": {"agree": 3, "disagree": 0}, "on_each_pair's_order": {"agree": 2, "disagree": 0, "too_close_to_tell": 1}, "mean_difference": -0.00667, "mean_absolute_difference_as_percent_of_the_mean_size": 3.6, "mean_absolute_difference_in_changes_between_members_as_percent_of_their_mean_size": 5.7}, "LDA against r²SCAN+rVV10": {"on_each_member's_sign": {"agree": 3, "disagree": 0}, "on_each_pair's_order": {"agree": 2, "disagree": 0, "too_close_to_tell": 1}, "mean_difference": 0.02, "mean_absolute_difference_as_percent_of_the_mean_size": 3.6, "mean_absolute_difference_in_changes_between_members_as_percent_of_their_mean_size": 4.3}}}]}